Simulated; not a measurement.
{"formula": "Zr2V4Ge3C3", "space_group": "C2/c", "property": "electric field gradients and quadrupole couplings", "method": {"name": "r²SCAN", "program": "dft", "known_error": "In our tests on 74 crystals, 83 quadrupole couplings of various elements lay typically 10% from the measured ones, and within 25% four times in five, though small ones can be far off."}, "notes": ["The gradients are for atoms at rest. Vzz is the tensor's principal value of largest size. A coupling is the size of eQVzz/h, for the isotope's tabulated quadrupole moment Q (Stone, IAEA, INDC(NDS)-0833, 2021). A site's number counts its element's sites in the structure's order."], "caution": "Some of these results are doubtful; see the notes after them.", "values": {"sites": {"Zr": {"Vzz_1e21_V_per_m2": -3.27, "asymmetry": 0.51, "isotope": "91Zr", "quadrupole_coupling_size_MHz": 13.9, "highest_NQR_line_MHz": 3.99}, "V1": {"Vzz_1e21_V_per_m2": -1.45, "asymmetry": 0.97, "isotope": "51V", "quadrupole_coupling_size_MHz": 1.82, "highest_NQR_line_MHz": 0.351}, "V2": {"Vzz_1e21_V_per_m2": -1.53, "asymmetry": 0.73, "Vzz_axis": "at 17° to its shortest bond (to C)", "isotope": "51V", "quadrupole_coupling_size_MHz": 1.92, "highest_NQR_line_MHz": 0.389}, "Ge1": {"Vzz_1e21_V_per_m2": -16.6, "asymmetry": 0.12, "isotope": "73Ge", "quadrupole_coupling_size_MHz": 78.5, "highest_NQR_line_MHz": 13.1}, "Ge2": {"Vzz_1e21_V_per_m2": -16.1, "asymmetry": 0.16, "isotope": "73Ge", "quadrupole_coupling_size_MHz": 76.2, "highest_NQR_line_MHz": 12.7}, "C1": {"Vzz_1e21_V_per_m2": 0.73, "asymmetry": 0.31}, "C2": {"Vzz_1e21_V_per_m2": 0.32, "asymmetry": 0.81}}}, "structure": {"cell": {"a": 9.276, "b": 5.364, "c": 13.069, "beta": 104.17}, "sites": [["Zr", "8f", 0.0429, 0.0802, 0.8916], ["V", "8f", 0.1119, 0.4115, 0.08], ["V", "8f", 0.2245, 0.4213, 0.4198], ["Ge", "4e", 0, 0.5015, 0.25], ["Ge", "8f", 0.2081, 0.1225, 0.2521], ["C", "4c", 0.25, 0.25, 0], ["C", "8f", 0.0863, 0.2585, 0.4997]], "relaxed_in": "r²SCAN", "starting_structure": "a calculated one from the Open Quantum Materials Database"}, "ground_state": {"method": "r²SCAN", "program": "dft", "energy_above_hull_meV_per_atom": 46, "magnetic_order": "none"}, "notes_on_the_results": {"notes": ["By Löwdin's projections, V1's d orbitals hold 3.89 electrons, and dxy + dx²−y² − (dxz + dyz)/2 − dz² is −0.07, with z along the axis of Vzz; V2's d orbitals hold 3.89 electrons, and dxy + dx²−y² − (dxz + dyz)/2 − dz² is −0.07, with z along the axis of Vzz. These counts move charge from anions to cations, so they compare only between sites with like neighbours, and to about 0.03 electron. A positive imbalance makes Vzz more positive, but uneven p orbitals, which aren't counted, often outweigh it.", "At Zr, Ge1, Ge2, C1 and C2, a coarser mesh of k-points may change the gradient by up to a quarter, or by 0.04 × 10²¹ V/m² where it is small.", "Where the asymmetry is near 1, Vzz's sign and axis say little."]}, "run_times": {"this_property": ["r²SCAN single point with electric field gradients, 2 runs (24 atoms): 34 s (676 k-points) and 38 s (288 k-points) on 16 vCPUs.", "r²SCAN single point (24 atoms, 288 k-points): 54 s on 16 vCPUs (Intel Xeon).", "Together these used 34 vCPU-minutes."]}}